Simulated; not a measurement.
{"formula": "CeHf7O16", "space_group": "P-1", "property": "electric field gradients and quadrupole couplings", "method": {"name": "r²SCAN", "program": "dft", "known_error": "In our tests on 74 crystals, 83 quadrupole couplings of various elements lay typically 10% from the measured ones, and within 25% four times in five, though small ones can be far off."}, "notes": ["The gradients are for atoms at rest. Vzz is the tensor's principal value of largest size. A coupling is the size of eQVzz/h, for the isotope's tabulated quadrupole moment Q (Stone, IAEA, INDC(NDS)-0833, 2021). A site's number counts its element's sites in the structure's order.", "Spin–orbit coupling is left out, which can move the gradients at and beside Ce and Hf. In our tests it moved some heavy elements' by next to nothing, and Bi's in Bi₂Se₃ by over half.", "The remaining notes are on the crystal's structure and ground state.", "The gap in r²SCAN is typically 20 to 30% too narrow, by our tests."], "caution": "Some of these results are doubtful; see the notes after them.", "values": {"sites": {"Ce": {"Vzz_1e21_V_per_m2": 11.6, "asymmetry": 0.52}, "Hf1": {"Vzz_1e21_V_per_m2": 11.7, "asymmetry": 0.39, "isotope": "177Hf", "quadrupole_coupling_size_MHz": 957, "highest_NQR_line_MHz": 202}, "Hf2": {"Vzz_1e21_V_per_m2": 10.9, "asymmetry": 0.33, "isotope": "177Hf", "quadrupole_coupling_size_MHz": 890, "highest_NQR_line_MHz": 189}, "Hf3": {"Vzz_1e21_V_per_m2": 11.7, "asymmetry": 0.24, "isotope": "177Hf", "quadrupole_coupling_size_MHz": 956, "highest_NQR_line_MHz": 204}, "Hf4": {"Vzz_1e21_V_per_m2": 12.2, "asymmetry": 0.51, "isotope": "177Hf", "quadrupole_coupling_size_MHz": 994, "highest_NQR_line_MHz": 207}, "Hf5": {"Vzz_1e21_V_per_m2": -14.5, "asymmetry": 0.44, "isotope": "177Hf", "quadrupole_coupling_size_MHz": 1183, "highest_NQR_line_MHz": 248}, "Hf6": {"Vzz_1e21_V_per_m2": 12.3, "asymmetry": 0.39, "isotope": "177Hf", "quadrupole_coupling_size_MHz": 1003, "highest_NQR_line_MHz": 211}, "Hf7": {"Vzz_1e21_V_per_m2": 12.7, "asymmetry": 0.68, "isotope": "177Hf", "quadrupole_coupling_size_MHz": 1038, "highest_NQR_line_MHz": 211}, "O1": {"Vzz_1e21_V_per_m2": 1.64, "asymmetry": 0.73, "Vzz_axis": "towards a neighbouring Hf", "isotope": "17O", "quadrupole_coupling_size_MHz": 1.02, "highest_NQR_line_MHz": 0.281}, "O2": {"Vzz_1e21_V_per_m2": 0.77, "asymmetry": 0.92, "Vzz_axis": "at 28° to its shortest bond (to Hf)", "isotope": "17O", "quadrupole_coupling_size_MHz": 0.477, "highest_NQR_line_MHz": 0.128}, "O3": {"Vzz_1e21_V_per_m2": 1.04, "asymmetry": 0.95, "Vzz_axis": "towards a neighbouring Hf", "isotope": "17O", "quadrupole_coupling_size_MHz": 0.643, "highest_NQR_line_MHz": 0.172}, "O4": {"Vzz_1e21_V_per_m2": -1.32, "asymmetry": 0.54, "Vzz_axis": "at 78° to its shortest bond (to Hf)", "isotope": "17O", "quadrupole_coupling_size_MHz": 0.816, "highest_NQR_line_MHz": 0.233}, "O5": {"Vzz_1e21_V_per_m2": -1.63, "asymmetry": 0.47, "Vzz_axis": "at 67° to its shortest bond (to Hf)", "isotope": "17O", "quadrupole_coupling_size_MHz": 1.01, "highest_NQR_line_MHz": 0.292}, "O6": {"Vzz_1e21_V_per_m2": -2.13, "asymmetry": 0.47, "Vzz_axis": "towards a neighbouring Ce", "isotope": "17O", "quadrupole_coupling_size_MHz": 1.32, "highest_NQR_line_MHz": 0.38}, "O7": {"Vzz_1e21_V_per_m2": -1.27, "asymmetry": 0.84, "Vzz_axis": "at 87° to its shortest bond (to Hf)", "isotope": "17O", "quadrupole_coupling_size_MHz": 0.785, "highest_NQR_line_MHz": 0.213}, "O8": {"Vzz_1e21_V_per_m2": 1.77, "asymmetry": 0.4, "Vzz_axis": "at 18° to its shortest bond (to Hf)", "isotope": "17O", "quadrupole_coupling_size_MHz": 1.1, "highest_NQR_line_MHz": 0.319}, "O9": {"Vzz_1e21_V_per_m2": 1.2, "asymmetry": 0.67, "Vzz_axis": "towards a neighbouring Hf", "isotope": "17O", "quadrupole_coupling_size_MHz": 0.742, "highest_NQR_line_MHz": 0.207}, "O10": {"Vzz_1e21_V_per_m2": 1.41, "asymmetry": 0.83, "Vzz_axis": "at 29° to its shortest bond (to Hf)", "isotope": "17O", "quadrupole_coupling_size_MHz": 0.874, "highest_NQR_line_MHz": 0.238}, "O11": {"Vzz_1e21_V_per_m2": -0.93, "asymmetry": 0.95, "Vzz_axis": "at 83° to its shortest bond (to Hf)", "isotope": "17O", "quadrupole_coupling_size_MHz": 0.577, "highest_NQR_line_MHz": 0.154}, "O12": {"Vzz_1e21_V_per_m2": 1.44, "asymmetry": 0.29, "Vzz_axis": "at 72° to its shortest bond (to Hf)", "isotope": "17O", "quadrupole_coupling_size_MHz": 0.893, "highest_NQR_line_MHz": 0.264}, "O13": {"Vzz_1e21_V_per_m2": 1.33, "asymmetry": 0.95, "Vzz_axis": "at 63° to its shortest bond (to Hf)", "isotope": "17O", "quadrupole_coupling_size_MHz": 0.822, "highest_NQR_line_MHz": 0.219}, "O14": {"Vzz_1e21_V_per_m2": -0.64, "asymmetry": 0.85, "Vzz_axis": "at 65° to its shortest bond (to Hf)", "isotope": "17O", "quadrupole_coupling_size_MHz": 0.396, "highest_NQR_line_MHz": 0.107}, "O15": {"Vzz_1e21_V_per_m2": 1.6, "asymmetry": 0.88, "Vzz_axis": "towards a neighbouring Hf", "isotope": "17O", "quadrupole_coupling_size_MHz": 0.99, "highest_NQR_line_MHz": 0.267}, "O16": {"Vzz_1e21_V_per_m2": 0.93, "asymmetry": 0.92, "Vzz_axis": "at 24° to its shortest bond (to Hf)", "isotope": "17O", "quadrupole_coupling_size_MHz": 0.574, "highest_NQR_line_MHz": 0.154}}}, "structure": {"cell": {"a": 8.584, "b": 8.612, "c": 9.554, "alpha": 110.58, "beta": 107.66, "gamma": 105.43}, "sites": [["Ce", "2i", 0.1283, 0.1184, 0.2786], ["Hf", "2i", 0.1264, 0.6138, 0.7828], ["Hf", "2i", 0.1665, 0.9082, 0.5343], ["Hf", "2i", 0.1692, 0.4147, 0.0368], ["Hf", "2i", 0.3324, 0.5979, 0.4696], ["Hf", "2i", 0.3392, 0.0962, 0.9654], ["Hf", "2i", 0.3753, 0.3843, 0.7178], ["Hf", "2i", 0.3787, 0.8784, 0.215], ["O", "2i", 0.086, 0.6326, 0.3987], ["O", "2i", 0.0994, 0.1407, 0.9066], ["O", "2i", 0.1112, 0.6467, 0.0144], ["O", "2i", 0.1116, 0.1478, 0.5237], ["O", "2i", 0.1328, 0.3654, 0.2395], ["O", "2i", 0.1457, 0.8486, 0.7405], ["O", "2i", 0.2375, 0.4476, 0.8582], ["O", "2i", 0.2383, 0.9346, 0.356], ["O", "2i", 0.2625, 0.5519, 0.6414], ["O", "2i", 0.275, 0.0464, 0.137], ["O", "2i", 0.3675, 0.1541, 0.7632], ["O", "2i", 0.3691, 0.6546, 0.2631], ["O", "2i", 0.3919, 0.8456, 0.9838], ["O", "2i", 0.3981, 0.3623, 0.4954], ["O", "2i", 0.4131, 0.8728, 0.6079], ["O", "2i", 0.4131, 0.3733, 0.1085]], "relaxed_in": "r²SCAN", "starting_structure": "an ordered model of a disordered alloy, made by putting other elements into a structure from the Materials Project or the Crystallography Open Database and relaxing it with the learned potential PET-OMat"}, "ground_state": {"method": "r²SCAN", "program": "dft", "energy_above_hull_meV_per_atom": 33, "magnetic_order": "none"}, "notes_on_the_results": {"notes": ["By Löwdin's projections, O1's p orbital along the axis of Vzz holds 1.63 electrons, and the two across it 1.68 each on average; O6's p orbital along the axis of Vzz holds 1.67 electrons, and the two across it 1.66 each on average; O8's p orbital along the axis of Vzz holds 1.62 electrons, and the two across it 1.65 each on average. These counts move charge from anions to cations, so they compare only between sites with like neighbours, and to about 0.03 electron. In our tests an imbalance of under 0.2 electron followed the gradient poorly.", "Where the asymmetry is near 1, Vzz's sign and axis say little."]}, "run_times": {"this_property": ["r²SCAN single point with electric field gradients (48 atoms, 80 k-points): 48 s on 16 vCPUs (AMD EPYC).", "r²SCAN single point (48 atoms, 80 k-points): 66 s on 16 vCPUs (AMD EPYC).", "Together these used 30 vCPU-minutes."]}}